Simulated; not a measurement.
{"formula": "Ba4IrAu", "space_group": "C2/c", "property": "orbital make-up of the electronic states", "method": {"name": "r²SCAN+rVV10, with Löwdin's projections of the states", "program": "our DFT code", "known_error": "In our tests on 61 crystals, our DFT code and VASP agreed within 0.05 eV on a centre and 1 point on a share nine times in ten, but another choice of orbitals often changes a share by 10 to 60% of itself, and typically moves a centre by 0.1 eV, or by 0.3 for an early metal's d and 0.7 for a metal's p."}, "notes": ["Our DFT code projects the states on free atoms' orbitals, made orthogonal by Löwdin's method, and our own script averages over energy, so counts and shares are approximate.", "A shell's centre is the mean energy of the middle 80% of its filled states, over all its element's atoms, and its marks are the means around their 10% and 90% points. Its count includes its share of the bonds, so a formally empty shell has one too.", "Energies are from the Fermi level, and states are counted down to −12 eV, or −17 for Ba 5p. A shell may have gaps between its marks, so its centre is a mean and needn't be a level. Weight in a distant band can pull a mark far out, and the centre too.", "Densities of states are of both spins, and are converged to about 5%, except beside narrow peaks and in dips. Those at the Fermi level are averaged over about 0.1 eV, so beside a steep edge they take in its tail.", "The rest of the states lies in shells that aren't named, such as most elements' outer s, or in no orbital, as between the atoms. Most metals' empty p shells aren't projected on, so their neighbours' counts and shares take in part of that weight.", "The empty d shell of Ba is projected on for the shares, and not for the counts.", "The d shell of Ba is wide enough to take in part of the neighbours' states, so its weight at the Fermi level can be too high.", "These states are calculated without spin–orbit coupling, which would split Au 5d, Ba 5p and Ir 5d.", "The remaining notes are on the crystal's structure and ground state.", "r²SCAN+rVV10 can give a metal moments that are too large, or that the real one lacks, and can choose the wrong order."], "values": {"filled_shells": {"Ba 5p": {"electrons_per_atom": 6.0, "centre_eV": -14.08, "lower_mark_eV": -14.4, "upper_mark_eV": -13.7}, "Ir 5d": {"electrons_per_atom": 8.9, "centre_eV": -1.9, "lower_mark_eV": -2.2, "upper_mark_eV": -1.7}, "Au 5d": {"electrons_per_atom": 9.8, "centre_eV": -4.8, "lower_mark_eV": -4.9, "upper_mark_eV": -4.7}}, "states_at_the_fermi_level_per_eV_per_atom": 0.55, "mean_states_per_eV_per_atom_in_ranges_from_the_fermi_level": {"−1.5 to 0 eV": 0.44, "−0.3 to 0 eV": 0.49, "0 to 0.3 eV": 0.7, "0 to 1.5 eV": 1.11}, "shares_at_the_fermi_level_percent": {"Ba 5d": 63, "Ir 5d": 3, "the rest": 33}, "states_at_the_fermi_level_per_eV_per_atom_of_its_element": {"Ba 5d": 0.52, "Ir 5d": 0.11, "Au 5d": 0.012}}, "structure": {"cell": {"a": 9.314, "b": 17.881, "c": 7.809, "beta": 125.83}, "sites": [["Ba", "8f", 0.2308, 0.184, 0.2483], ["Ba", "8f", 0.2302, 0.0521, 0.7295], ["Ir", "4e", 0, 0.0767, 0.25], ["Au", "4e", 0, 0.5714, 0.25]], "relaxed_in": "r²SCAN+rVV10", "starting_structure": "a calculated one from the Alexandria database"}, "ground_state": {"method": "r²SCAN+rVV10", "program": "our DFT code", "energy_above_hull_meV_per_atom": 43, "magnetic_order": "ferromagnetic", "kind_of_order_is_decided_in_this_method": false}, "notes_on_the_results": {"notes": ["Within 1.5 eV of the Fermi level the density of states, per eV and atom and averaged over about 0.1 eV, is highest (1.81) at +1.20 eV. Within 1.5 eV of the Fermi level it is lowest (0.056) at −1.40 eV."]}, "run_times": {"this_property": ["Our DFT code, r²SCAN+rVV10 single point with density of states, 2 runs (12 atoms, 5×5×5 k-mesh, 10×10×10 k-mesh for the density of states, spin-polarised): 4.7 to 5.8 min each on 16 vCPUs (AMD EPYC).", "Of these, the runs added for the analysis of the shells (methods run: r²SCAN+rVV10) used 93 vCPU-minutes.", "Of these, the runs added for the analysis of the Fermi level (methods run: r²SCAN+rVV10) used 75 vCPU-minutes.", "A calculation may also rest on runs that weren't added for it."]}}